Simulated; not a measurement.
{"formula": "PtGeSb", "space_group": "P2_1/c", "property": "orbital make-up of the electronic states", "method": {"name": "r²SCAN, with Löwdin's projections of the states", "program": "our DFT code", "known_error": "In our tests on 61 crystals, our DFT code and VASP agreed within 0.05 eV on a centre and 1 point on a share nine times in ten, but another choice of orbitals often changes a share by 10 to 60% of itself, and typically moves a centre by 0.1 eV, or by 0.3 for an early metal's d and 0.7 for a metal's p."}, "notes": ["Our DFT code projects the states on free atoms' orbitals, made orthogonal by Löwdin's method, and our own script averages over energy, so counts and shares are approximate.", "A shell's centre is the mean energy of the middle 80% of its filled states, over all its element's atoms, and its marks are the means around their 10% and 90% points. Its count includes its share of the bonds, so a formally empty shell has one too.", "Energies are from the Fermi level, and states are counted down to −12 eV, or −17 for Ge 4s, Ge 4p, Sb 5s and Sb 5p. A shell may have gaps between its marks, so its centre is a mean and needn't be a level. Weight in a distant band can pull a mark far out, and the centre too.", "Densities of states are of both spins, and are converged to about 5%, except beside narrow peaks and in dips. Those at the Fermi level are averaged over about 0.1 eV, so beside a steep edge they take in its tail.", "The rest of the states lies in shells that aren't named, such as most elements' outer s, or in no orbital, as between the atoms. Most metals' empty p shells aren't projected on, so their neighbours' counts and shares take in part of that weight.", "These states are calculated without spin–orbit coupling, which would split Pt 5d and Sb 5p."], "caution": "The crystal's structure or ground state is in some doubt; see the notes after the results.", "values": {"filled_shells": {"Pt 5d": {"electrons_per_atom": 8.9, "centre_eV": -4.37, "lower_mark_eV": -6.4, "upper_mark_eV": -2.7}, "Ge 4s": {"electrons_per_atom": 1.6, "centre_eV": -8.71, "lower_mark_eV": -11.4, "upper_mark_eV": -3.0}, "Ge 4p": {"electrons_per_atom": 2.7, "centre_eV": -3.7, "lower_mark_eV": -8.2, "upper_mark_eV": -0.9}, "Sb 5s": {"electrons_per_atom": 1.7, "centre_eV": -9.67, "lower_mark_eV": -11.8, "upper_mark_eV": -4.1}, "Sb 5p": {"electrons_per_atom": 3.2, "centre_eV": -3.58, "lower_mark_eV": -7.6, "upper_mark_eV": -0.9}}, "states_at_the_fermi_level_per_eV_per_atom": 0.019, "mean_states_per_eV_per_atom_in_ranges_from_the_fermi_level": {"−1.5 to 0 eV": 0.36, "−0.3 to 0 eV": 0.048, "0 to 0.3 eV": 0.061, "0 to 1.5 eV": 0.3}, "shares_at_the_fermi_level_percent": {"Sb 5p": 34, "Ge 4p": 29, "Pt 5d": 18, "Ge 4s": 7, "Sb 5s": 6, "the rest": 5}, "states_at_the_fermi_level_per_eV_per_atom_of_its_element": {"Pt 5d": 0.01, "Ge 4s": 0.004, "Ge 4p": 0.017, "Sb 5s": 0.004, "Sb 5p": 0.019}}, "structure": {"cell": {"a": 6.504, "b": 6.457, "c": 6.553, "beta": 116.19}, "sites": [["Pt", "4e", 0.2209, 0.0081, 0.2124], ["Ge", "4e", 0.1541, 0.1395, 0.828], ["Sb", "4e", 0.3387, 0.6245, 0.14]], "relaxed_in": "r²SCAN", "starting_structure": "a calculated one from the Alexandria database"}, "ground_state": {"method": "r²SCAN", "program": "our DFT code", "energy_above_hull_meV_per_atom": 0, "magnetic_order": "none"}, "notes_on_the_results": {"notes": ["Within 1.5 eV of the Fermi level the density of states, per eV and atom and averaged over about 0.1 eV, is highest (0.57) at the lower end of that range. Within 1.5 eV of the Fermi level it is lowest (0.014) at +0.05 eV.", "The remaining notes are on the crystal's structure and ground state.", "The ground state's bands, in r²SCAN, touch or overlap only slightly, and that functional can close a real gap."]}, "run_times": {"this_property": ["Our DFT code, r²SCAN single point with density of states (12 atoms, 5×5×5 k-mesh, 1,210-point k-mesh for the density of states): 46 s on 16 vCPUs (AMD EPYC)."]}}